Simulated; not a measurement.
{"series": "Core levels after a step on hydroxylated α-Al₂O₃(0001), with 15.3 bridging OH per nm²: AlMe₃ monomer loses one Me after another, the first as it arrives from the gas", "what_changes": "the number of ligands already lost", "about": "These values are gathered from the members' own records, and the series may have further members that aren't given here. A pair of members is compared in the methods that have both. The methods disagree on it if two put it in opposite orders, each by more than any stated margin, and it's otherwise too close to tell if one is within that margin. Signs are counted likewise. A percentage is null where the mean size is within the margin. Agreement between methods doesn't show that they're right.", "quantities": [{"quantity": "Al 2p3/2 binding energy from the clean face's vacuum level, in eV", "methods_and_checks": ["Plane-wave PAW DFT in VASP 6.6.1, as the difference of total energies with and without a core hole, corrected on a surface for the hole's periodic images. Each functional takes the same structure, which r²SCAN+rVV10 in our DFT code relaxed, mostly from a learned potential's proposal. Each element's binding energies are tied to one measured line, so the functionals' agreement on their size shows little, and it's their changes between members that test them. The runs have a frozen core, and on our test molecules r²SCAN's 2p shifts of Al, Si, P and S were on average 6 to 7% larger than all-electron PySCF's, by up to 0.6 eV, and some metals' were off by as large a share or more. A small shift whose initial- and final-state parts nearly cancel can be off by a larger one. A member with unlike atoms of an element gives the sort that its note names. Unless the quantity names an element, that atom can be of another element from one member to the next, as the one that binds comes first. Outside metals each face has its own zero, its vacuum level, so a change of binding energy between faces includes that of their potentials, and spectra wouldn't show it as it stands. Members can differ in their site and coverage, and their own records have the known errors."], "members": [{"member": "0", "note": "2p3/2 of Al in C2H6Al, bonded to 2 C, and to 2 O of the surface; its sort is unchecked against measurements", "r²SCAN": 77.27, "HSE06": 77.2, "PBEsol": 77.17}, {"member": "1", "note": "2p3/2 of Al in CH3Al, bonded to C, and to 3 O of the surface; its sort is unchecked against measurements", "r²SCAN": 77.25, "HSE06": 77.19, "PBEsol": 77.13}], "agreement": {"margin": 0.1, "all methods": {"on_each_member's_sign": {"agree": 2, "disagree": 0}, "on_each_pair's_order": {"agree": 0, "disagree": 0, "too_close_to_tell": 1}}, "HSE06 against r²SCAN": {"on_each_member's_sign": {"agree": 2, "disagree": 0}, "on_each_pair's_order": {"agree": 0, "disagree": 0, "too_close_to_tell": 1}, "mean_difference": -0.065, "mean_absolute_difference_as_percent_of_the_mean_size": 0.1, "mean_absolute_difference_in_changes_between_members_as_percent_of_their_mean_size": null}, "PBEsol against r²SCAN": {"on_each_member's_sign": {"agree": 2, "disagree": 0}, "on_each_pair's_order": {"agree": 0, "disagree": 0, "too_close_to_tell": 1}, "mean_difference": -0.11, "mean_absolute_difference_as_percent_of_the_mean_size": 0.1, "mean_absolute_difference_in_changes_between_members_as_percent_of_their_mean_size": null}}}, {"quantity": "C 1s binding energy from the clean face's vacuum level, in eV", "methods_and_checks": ["Plane-wave PAW DFT in VASP 6.6.1, as the difference of total energies with and without a core hole, corrected on a surface for the hole's periodic images. Each functional takes the same structure, which r²SCAN+rVV10 in our DFT code relaxed, mostly from a learned potential's proposal. Each element's binding energies are tied to one measured line, so the functionals' agreement on their size shows little, and it's their changes between members that test them. The runs have a frozen core, and on our test molecules r²SCAN's 2p shifts of Al, Si, P and S were on average 6 to 7% larger than all-electron PySCF's, by up to 0.6 eV, and some metals' were off by as large a share or more. A small shift whose initial- and final-state parts nearly cancel can be off by a larger one. A member with unlike atoms of an element gives the sort that its note names. Unless the quantity names an element, that atom can be of another element from one member to the next, as the one that binds comes first. Outside metals each face has its own zero, its vacuum level, so a change of binding energy between faces includes that of their potentials, and spectra wouldn't show it as it stands. Members can differ in their site and coverage, and their own records have the known errors."], "members": [{"member": "0", "note": "1s of C in C2H6Al, bonded to 3 H and Al; its sort is unchecked against measurements", "r²SCAN": 287.47, "HSE06": 287.49, "PBEsol": 287.57}, {"member": "1", "note": "1s of C in CH3Al, bonded to 3 H and Al; its sort is unchecked against measurements", "r²SCAN": 287.77, "HSE06": 287.81, "PBEsol": 287.86}], "agreement": {"margin": 0.1, "all methods": {"on_each_member's_sign": {"agree": 2, "disagree": 0}, "on_each_pair's_order": {"agree": 1, "disagree": 0}}, "HSE06 against r²SCAN": {"on_each_member's_sign": {"agree": 2, "disagree": 0}, "on_each_pair's_order": {"agree": 1, "disagree": 0}, "mean_difference": 0.03, "mean_absolute_difference_as_percent_of_the_mean_size": 0.0, "mean_absolute_difference_in_changes_between_members_as_percent_of_their_mean_size": 6.7}, "PBEsol against r²SCAN": {"on_each_member's_sign": {"agree": 2, "disagree": 0}, "on_each_pair's_order": {"agree": 1, "disagree": 0}, "mean_difference": 0.095, "mean_absolute_difference_as_percent_of_the_mean_size": 0.0, "mean_absolute_difference_in_changes_between_members_as_percent_of_their_mean_size": 3.3}}}, {"quantity": "shift from the substrate's own line, of a surface atom that the species has changed, in eV", "methods_and_checks": ["Plane-wave PAW DFT in VASP 6.6.1, as the difference of total energies with and without a core hole, corrected on a surface for the hole's periodic images. Each functional takes the same structure, which r²SCAN+rVV10 in our DFT code relaxed, mostly from a learned potential's proposal. Each element's binding energies are tied to one measured line, so the functionals' agreement on their size shows little, and it's their changes between members that test them. The runs have a frozen core, and on our test molecules r²SCAN's 2p shifts of Al, Si, P and S were on average 6 to 7% larger than all-electron PySCF's, by up to 0.6 eV, and some metals' were off by as large a share or more. A small shift whose initial- and final-state parts nearly cancel can be off by a larger one. A member with unlike atoms of an element gives the sort that its note names. Unless the quantity names an element, that atom can be of another element from one member to the next, as the one that binds comes first. Outside metals each face has its own zero, its vacuum level, so a change of binding energy between faces includes that of their potentials, and spectra wouldn't show it as it stands. Members can differ in their site and coverage, and their own records have the known errors."], "members": [{"member": "0", "note": "1s of surface O bonded to 2 Al, and to Al of the species; its sort is unchecked against measurements", "r²SCAN": -0.11, "HSE06": -0.11, "PBEsol": -0.11}, {"member": "1", "note": "1s of surface O bonded to 2 Al, and to Al of the species; its sort is unchecked against measurements", "r²SCAN": -0.17, "HSE06": -0.17, "PBEsol": -0.17}], "agreement": {"margin": 0.1, "all methods": {"on_each_member's_sign": {"agree": 2, "disagree": 0}, "on_each_pair's_order": {"agree": 0, "disagree": 0, "too_close_to_tell": 1}}, "HSE06 against r²SCAN": {"on_each_member's_sign": {"agree": 2, "disagree": 0}, "on_each_pair's_order": {"agree": 0, "disagree": 0, "too_close_to_tell": 1}, "mean_difference": 0.0, "mean_absolute_difference_as_percent_of_the_mean_size": 0.0, "mean_absolute_difference_in_changes_between_members_as_percent_of_their_mean_size": null}, "PBEsol against r²SCAN": {"on_each_member's_sign": {"agree": 2, "disagree": 0}, "on_each_pair's_order": {"agree": 0, "disagree": 0, "too_close_to_tell": 1}, "mean_difference": 0.0, "mean_absolute_difference_as_percent_of_the_mean_size": 0.0, "mean_absolute_difference_in_changes_between_members_as_percent_of_their_mean_size": null}}}]}